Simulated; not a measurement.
{"formula": "C8H9BrF3NO", "space_group": "P1", "property": "Bader charges", "method": {"name": "r²SCAN+rVV10, with Bader's analysis of the density", "program": "our DFT code", "known_error": "In our tests on over 100 crystals, our DFT code's and VASP's mean charges of an element differed by 0.01 e in the median, and by about 0.3 e at most, in perchlorates, where our DFT code's match a calculation with all the electrons."}, "notes": ["Sites are numbered by element in the order of the structure's list, and are given only where an element's atoms differ by 0.05 e or more.", "A Bader charge is not an oxidation state: in a salt it's usually smaller, and in an alloy it also counts how the atoms share the space.", "Our own script averages the atoms' charges, and gives any maximum of the density on a bond between two like atoms of a non-metal or metalloid to those atoms.", "The remaining notes are on the crystal's structure and ground state.", "In a crystal of molecules, the gap in r²SCAN+rVV10 was typically 35 to 45% narrower than by G₀W₀ in our tests."], "caution": "The crystal's structure or ground state is in some doubt; see the notes after the results.", "structure": {"cell": {"a": 4.954, "b": 7.467, "c": 13.318, "alpha": 102.26, "beta": 92.65, "gamma": 106.15}, "sites": [["C", "1a", 0, 0, 0], ["C", "1a", 0.0297, 0.9587, 0.4654], ["C", "1a", 0.0701, 0.3502, 0.3986], ["C", "1a", 0.1047, 0.4802, 0.3234], ["C", "1a", 0.174, 0.1399, 0.9664], ["C", "1a", 0.2308, 0.7697, 0.902], ["C", "1a", 0.2902, 0.9011, 0.8277], ["C", "1a", 0.3666, 0.113, 0.8847], ["C", "1a", 0.5399, 0.4031, 0.6808], ["C", "1a", 0.583, 0.2983, 0.7657], ["C", "1a", 0.6476, 0.2579, 0.2284], ["C", "1a", 0.7057, 0.1159, 0.262], ["C", "1a", 0.819, 0.4636, 0.2688], ["C", "1a", 0.8986, 0.8422, 0.5437], ["C", "1a", 0.9435, 0.1386, 0.3421], ["C", "1a", 0.9778, 0.7927, 0.9585], ["H", "1a", 0.1074, 0.0858, 0.304], ["H", "1a", 0.102, 0.8691, 0.7733], ["H", "1a", 0.1916, 0.6208, 0.8602], ["H", "1a", 0.2117, 0.6284, 0.364], ["H", "1a", 0.1634, 0.2426, 0.7866], ["H", "1a", 0.2718, 0.366, 0.4415], ["H", "1a", 0.2381, 0.4392, 0.2649], ["H", "1a", 0.4146, 0.805, 0.9593], ["H", "1a", 0.4623, 0.881, 0.7824], ["H", "1a", 0.4748, 0.2251, 0.1679], ["H", "1a", 0.5857, 0.1625, 0.921], ["H", "1a", 0.6455, 0.9978, 0.4333], ["H", "1a", 0.6996, 0.538, 0.3213], ["H", "1a", 0.7811, 0.7221, 0.9068], ["H", "1a", 0.8443, 0.5339, 0.2041], ["H", "1a", 0.9294, 0.3871, 0.455], ["H", "1a", 0.8744, 0.0358, 0.0616], ["H", "1a", 0.9579, 0.7219, 0.023], ["O", "1a", 0.2816, 0.9872, 0.4553], ["O", "1a", 0.8211, 0.2891, 0.7872], ["N", "1a", 0.3543, 0.2287, 0.8098], ["N", "1a", 0.8487, 0.0204, 0.4156], ["Br", "1a", 0.2113, 0.4018, 0.0306], ["Br", "1a", 0.4914, 0.8554, 0.1999], ["F", "1a", 0.0743, 0.753, 0.574], ["F", "1a", 0.2675, 0.3719, 0.648], ["F", "1a", 0.6696, 0.3475, 0.5994], ["F", "1a", 0.6513, 0.7094, 0.5033], ["F", "1a", 0.6556, 0.5937, 0.7165], ["F", "1a", 0.8475, 0.959, 0.6277]], "relaxed_in": "r²SCAN+rVV10", "starting_structure": "a measured one from the Crystallography Open Database"}, "values": {"mean_charges_e": {"C": 0.48, "H": 0.09, "O": -1.23, "N": -1.31, "Br": -0.12, "F": -0.67}, "charges_of_unlike_sites_e": {"C1": 0.03, "C2": 1.63, "C3": 0.02, "C4": 0.02, "C5": -0.17, "C6": 0.03, "C7": 0.02, "C8": 0.39, "C9": 1.89, "C10": 1.63, "C11": 0.03, "C12": -0.17, "C13": 0.03, "C14": 1.89, "C15": 0.4, "C16": 0.03, "H1": 0.07, "H2": 0.03, "H3": 0.03, "H4": 0.03, "H5": 0.53, "H6": 0.03, "H7": 0.0, "H8": 0.0, "H9": 0.03, "H10": 0.07, "H11": 0.08, "H12": 0.52, "H13": 0.03, "H14": 0.03, "H15": 0.03, "H16": 0.03, "H17": 0.07, "H18": 0.03}, "mean_basin_volumes_Å3": {"C": 7.7, "H": 6.1, "O": 17.3, "N": 13.2, "Br": 35.6, "F": 15.1}}, "ground_state": {"method": "r²SCAN+rVV10", "program": "our DFT code", "energy_above_hull_meV_per_atom": 280, "magnetic_order": "none"}, "notes_on_the_results": {"notes": ["The remaining notes are on the crystal's structure and ground state.", "The crystal's relaxation moved far from the starting structure.", "Its volume ends 8% smaller than in the measured structure from which it began. The calculation leaves out thermal and zero-point expansion."]}, "run_times": {"this_property": ["Our DFT code, r²SCAN+rVV10 single point with Bader charges (46 atoms, 112 k-points): 66 s on 16 vCPUs (AMD EPYC)."]}}